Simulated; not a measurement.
{"material": "amorphous AlDyO₃ on 4H-SiC", "family": "amorphous insulators on GaN and silicon carbide", "design": {"channel": "4H-SiC", "host": "Dy", "guest": "Al", "share": 0.5, "nitrogen": 0}, "what": "one periodic stack of amorphous AlDyO₃ and 4H-SiC(0001), with two interfaces", "formula": "Al20Dy20C120H24O72Si120", "method": "Quenched from the melt with the learned potential PET-MAD, and partly relaxed in r²SCAN (our DFT code) with the channel's inner planes held. The barriers use this stack's line-up, HSE06 edges for the channel, and dielectric-dependent PBE0 edges for the vibrating glass. The channel is two mirrored halves, whose backs are capped with hydrogen and face each other across a gap.", "check_against_measurements": {"summary": "Barriers for holes were compared with 18 photoemission values from three groups, mostly of simple oxides on GaN. A change of insulator within one group's values was 0.63 eV off, against 1.03 eV for predicting no change, but among the metal oxides alone it was hardly better than predicting no change. Barriers for electrons failed the same check (1.6 eV off, no better than no change), and oxynitrides, the interface's own dipole and the other properties are unchecked.", "properties": {"barrier for holes": {"bar": "missed, with an error in a change of 0.63 eV, where 0.5 was allowed and predicting no change gives 1.03", "least_change_taken_as_resolved": "0.65 eV"}}, "failed": {"barrier for electrons": "an error in a change of 1.63 eV, against a bar of 0.50 and 1.60 for predicting no change"}}, "known_limit": "Against 12 measured cases on GaN and SiC, ten of this method's conduction edges were within about 0.8 eV, as often high as low. MgO's was about 3 eV too low, and that of an oxide of Al and Ti 1.5 eV too high. So a change in the barrier for electrons between insulators was no better than predicting none. Where our DFT code holds a lanthanide's 4f shell in the core, it uses pslibrary's PAW files with an added f projector. That projector was set by agreement with VASP, so a repeat in VASP isn't wholly independent.", "caveats": ["The learned potential treated Dy as Y. DFT has Dy with its 4f shell in the core, so the edges leave out any 4f levels.", "By our own rule, a cell is partly crystallised if its cations' strongest Bragg peak is over half a perfect crystal's. Glassy ones have 0.15 to 0.4 of it, and some lie between.", "The hybrid's gaps of these glasses can miss those of real films by about 2 eV either way. Silica's is 9.9 eV against a measured 8.9 (Afanas'ev and Stesmans, 2000), and MgO's barriers on GaN are 2.3 eV for holes and 0.1 for electrons, against a measured 1.2 and 2.8 (Supardan and colleagues, 2019)."], "against_photoemission": "This very pair wasn't compared. In the check's Al₂O₃ on 4H-SiC, the insulator's conduction edge over the channel's valence edge is 0.82 eV below one group's measured value, and the barrier for holes is 0.71 eV above one group's measured value. In the check's Al₂Hf₂O₇ on 4H-SiC, the insulator's conduction edge over the channel's valence edge is 0.24 eV below one group's measured value, and the barrier for holes is 1.01 eV above one group's measured value. This design may miss by another amount.", "quench_ps": 13.8, "partly_crystallised": false, "strongest_bragg_peak_of_the_cations": 0.243, "barriers_ev": {"electrons": 0.955, "holes": 2.208}, "r2scan_gap_at_one_k_point_ev": 3.121, "largest_force_left_ev_angstrom": 0.092, "structure_from_learned_potential": {"lattice_angstrom": [[9.228, 5.328, 0.0], [-9.228, 5.328, 0.0], [0.0, 0.0, 44.689]], "sites_fractional": [["Si", 0.001, 0.497, 0.6137], ["Si", 0.1691, 0.8312, 0.6127], ["Si", 0.9923, 0.9947, 0.6132], ["Si", 0.1652, 0.3306, 0.6137], ["Si", 0.3294, 0.6618, 0.6106], ["Si", 0.3291, 0.1642, 0.6136], ["Si", 0.5022, 0.5003, 0.6137], ["Si", 0.6614, 0.8318, 0.6145], ["Si", 0.5031, 0.0018, 0.6141], ["Si", 0.6643, 0.3311, 0.6123], ["Si", 0.8391, 0.6695, 0.6164], ["Si", 0.8331, 0.1662, 0.6133], ["C", 0.1639, 0.6634, 0.5979], ["C", 0.3354, 0.0009, 0.6001], ["C", 0.163, 0.1632, 0.6], ["C", 0.3337, 0.4959, 0.5989], ["C", 0.4969, 0.8326, 0.5994], ["C", 0.4979, 0.3311, 0.5993], ["C", 0.6702, 0.6676, 0.601], ["C", 0.8281, 0.9974, 0.5992], ["C", 0.6667, 0.1671, 0.5988], ["C", 0.8331, 0.4998, 0.6013], ["C", 0.0005, 0.8317, 0.5996], ["C", 0.0005, 0.3315, 0.5991], ["Si", 0.1658, 0.6659, 0.5564], ["Si", 0.334, 0.0004, 0.5572], ["Si", 0.1659, 0.1661, 0.5571], ["Si", 0.3333, 0.4988, 0.5567], ["Si", 0.4998, 0.8337, 0.5569], ["Si", 0.4994, 0.3328, 0.5568], ["Si", 0.668, 0.6672, 0.5577], ["Si", 0.8321, 0.9994, 0.5571], ["Si", 0.6665, 0.1666, 0.5567], ["Si", 0.8334, 0.5005, 0.5575], ["Si", 0.9994, 0.8325, 0.5572], ["Si", 0.0003, 0.333, 0.5569], ["C", 0.1667, 0.5, 0.5429], ["C", 0.3333, 0.8333, 0.5429], ["C", 0.1667, 1.0, 0.5429], ["C", 0.3333, 0.3333, 0.5429], ["C", 0.5, 0.6667, 0.5429], ["C", 0.5, 0.1667, 0.5429], ["C", 0.6667, 0.5, 0.5429], ["C", 0.8333, 0.8333, 0.5429], ["C", 0.6667, 1.0, 0.5429], ["C", 0.8333, 0.3333, 0.5429], ["C", 0.0, 0.6667, 0.5429], ["C", 0.0, 0.1667, 0.5429], ["Si", 0.1667, 0.5, 0.5005], ["Si", 0.3333, 0.8333, 0.5005], ["Si", 0.1667, 1.0, 0.5005], ["Si", 0.3333, 0.3333, 0.5005], ["Si", 0.5, 0.6667, 0.5005], ["Si", 0.5, 0.1667, 0.5005], ["Si", 0.6667, 0.5, 0.5005], ["Si", 0.8333, 0.8333, 0.5005], ["Si", 0.6667, 1.0, 0.5005], ["Si", 0.8333, 0.3333, 0.5005], ["Si", 0.0, 0.6667, 0.5005], ["Si", 0.0, 0.1667, 0.5005], ["C", 0.1667, 0.6667, 0.4864], ["C", 0.3333, 0.0, 0.4864], ["C", 0.1667, 0.1667, 0.4864], ["C", 0.3333, 0.5, 0.4864], ["C", 0.5, 0.8333, 0.4864], ["C", 0.5, 0.3333, 0.4864], ["C", 0.6667, 0.6667, 0.4864], ["C", 0.8333, 0.0, 0.4864], ["C", 0.6667, 0.1667, 0.4864], ["C", 0.8333, 0.5, 0.4864], ["C", 0.0, 0.8333, 0.4864], ["C", 0.0, 0.3333, 0.4864], ["Si", 0.1667, 0.6667, 0.4442], ["Si", 0.3333, 0.0, 0.4442], ["Si", 0.1667, 0.1667, 0.4442], ["Si", 0.3333, 0.5, 0.4442], ["Si", 0.5, 0.8333, 0.4442], ["Si", 0.5, 0.3333, 0.4442], ["Si", 0.6667, 0.6667, 0.4442], ["Si", 0.8333, 0.0, 0.4442], ["Si", 0.6667, 0.1667, 0.4442], ["Si", 0.8333, 0.5, 0.4442], ["Si", 0.0, 0.8333, 0.4442], ["Si", 0.0, 0.3333, 0.4442], ["C", 1.0, 0.5, 0.4302], ["C", 0.1667, 0.8333, 0.4302], ["C", 0.0, 0.0, 0.4302], ["C", 0.1667, 0.3333, 0.4302], ["C", 0.3333, 0.6667, 0.4302], ["C", 0.3333, 0.1667, 0.4302], ["C", 0.5, 0.5, 0.4302], ["C", 0.6667, 0.8333, 0.4302], ["C", 0.5, 1.0, 0.4302], ["C", 0.6667, 0.3333, 0.4302], ["C", 0.8333, 0.6667, 0.4302], ["C", 0.8333, 0.1667, 0.4302], ["Si", 1.0, 0.5, 0.3879], ["Si", 0.1667, 0.8333, 0.3879], ["Si", 0.0, 0.0, 0.3879], ["Si", 0.1667, 0.3333, 0.3879], ["Si", 0.3333, 0.6667, 0.3879], ["Si", 0.3333, 0.1667, 0.3879], ["Si", 0.5, 0.5, 0.3879], ["Si", 0.6667, 0.8333, 0.3879], ["Si", 0.5, 1.0, 0.3879], ["Si", 0.6667, 0.3333, 0.3879], ["Si", 0.8333, 0.6667, 0.3879], ["Si", 0.8333, 0.1667, 0.3879], ["C", 0.1667, 0.6667, 0.3737], ["C", 0.3333, 0.0, 0.3737], ["C", 0.1667, 0.1667, 0.3737], ["C", 0.3333, 0.5, 0.3737], ["C", 0.5, 0.8333, 0.3737], ["C", 0.5, 0.3333, 0.3737], ["C", 0.6667, 0.6667, 0.3737], ["C", 0.8333, 0.0, 0.3737], ["C", 0.6667, 0.1667, 0.3737], ["C", 0.8333, 0.5, 0.3737], ["C", 0.0, 0.8333, 0.3737], ["C", 0.0, 0.3333, 0.3737], ["H", 0.1667, 0.6667, 0.3498], ["H", 0.3333, 0.0, 0.3498], ["H", 0.1667, 0.1667, 0.3498], ["H", 0.3333, 0.5, 0.3498], ["H", 0.5, 0.8333, 0.3498], ["H", 0.5, 0.3333, 0.3498], ["H", 0.6667, 0.6667, 0.3498], ["H", 0.8333, 0.0, 0.3498], ["H", 0.6667, 0.1667, 0.3498], ["H", 0.8333, 0.5, 0.3498], ["H", 0.0, 0.8333, 0.3498], ["H", 0.0, 0.3333, 0.3498], ["Si", 0.0011, 0.5083, 0.0003], ["Si", 0.1708, 0.8462, 0.9989], ["Si", 0.0009, 0.0123, 0.9987], ["Si", 0.168, 0.3458, 0.0002], ["Si", 0.3363, 0.6752, 1.0], ["Si", 0.3388, 0.1718, 1.0], ["Si", 0.4996, 0.5013, 0.0002], ["Si", 0.6653, 0.8328, 0.9993], ["Si", 0.5015, 0.0078, 1.0], ["Si", 0.6703, 0.3374, 0.9994], ["Si", 0.8377, 0.6749, 0.0004], ["Si", 0.8343, 0.1733, 0.9999], ["C", 0.1695, 0.676, 0.0136], ["C", 0.3362, 0.006, 0.0147], ["C", 0.17, 0.1759, 0.0125], ["C", 0.3359, 0.5074, 0.0141], ["C", 0.5029, 0.8396, 0.0131], ["C", 0.5028, 0.3376, 0.014], ["C", 0.6673, 0.6692, 0.014], ["C", 0.8316, 0.0029, 0.013], ["C", 0.6683, 0.1708, 0.0144], ["C", 0.835, 0.5068, 0.0138], ["C", 0.0027, 0.8435, 0.0131], ["C", 0.0003, 0.3393, 0.0143], ["Si", 0.1673, 0.6686, 0.056], ["Si", 0.3338, 0.0008, 0.0565], ["Si", 0.1671, 0.1682, 0.0558], ["Si", 0.3336, 0.5011, 0.0564], ["Si", 0.5006, 0.8344, 0.0561], ["Si", 0.5006, 0.3339, 0.0562], ["Si", 0.6667, 0.667, 0.0564], ["Si", 0.8328, 0.0, 0.0559], ["Si", 0.6668, 0.1672, 0.0564], ["Si", 0.8335, 0.501, 0.0562], ["Si", 0.0006, 0.8353, 0.0559], ["Si", 1.0, 0.3342, 0.0564], ["C", 0.1667, 0.5, 0.0703], ["C", 0.3333, 0.8333, 0.0703], ["C", 0.1667, 1.0, 0.0703], ["C", 0.3333, 0.3333, 0.0703], ["C", 0.5, 0.6667, 0.0703], ["C", 0.5, 0.1667, 0.0703], ["C", 0.6667, 0.5, 0.0703], ["C", 0.8333, 0.8333, 0.0703], ["C", 0.6667, 1.0, 0.0703], ["C", 0.8333, 0.3333, 0.0703], ["C", 0.0, 0.6667, 0.0703], ["C", 0.0, 0.1667, 0.0703], ["Si", 0.1667, 0.5, 0.1127], ["Si", 0.3333, 0.8333, 0.1127], ["Si", 0.1667, 1.0, 0.1127], ["Si", 0.3333, 0.3333, 0.1127], ["Si", 0.5, 0.6667, 0.1127], ["Si", 0.5, 0.1667, 0.1127], ["Si", 0.6667, 0.5, 0.1127], ["Si", 0.8333, 0.8333, 0.1127], ["Si", 0.6667, 1.0, 0.1127], ["Si", 0.8333, 0.3333, 0.1127], ["Si", 0.0, 0.6667, 0.1127], ["Si", 0.0, 0.1667, 0.1127], ["C", 0.1667, 0.6667, 0.1268], ["C", 0.3333, 0.0, 0.1268], ["C", 0.1667, 0.1667, 0.1268], ["C", 0.3333, 0.5, 0.1268], ["C", 0.5, 0.8333, 0.1268], ["C", 0.5, 0.3333, 0.1268], ["C", 0.6667, 0.6667, 0.1268], ["C", 0.8333, 0.0, 0.1268], ["C", 0.6667, 0.1667, 0.1268], ["C", 0.8333, 0.5, 0.1268], ["C", 0.0, 0.8333, 0.1268], ["C", 0.0, 0.3333, 0.1268], ["Si", 0.1667, 0.6667, 0.169], ["Si", 0.3333, 0.0, 0.169], ["Si", 0.1667, 0.1667, 0.169], ["Si", 0.3333, 0.5, 0.169], ["Si", 0.5, 0.8333, 0.169], ["Si", 0.5, 0.3333, 0.169], ["Si", 0.6667, 0.6667, 0.169], ["Si", 0.8333, 0.0, 0.169], ["Si", 0.6667, 0.1667, 0.169], ["Si", 0.8333, 0.5, 0.169], ["Si", 0.0, 0.8333, 0.169], ["Si", 0.0, 0.3333, 0.169], ["C", 1.0, 0.5, 0.183], ["C", 0.1667, 0.8333, 0.183], ["C", 0.0, 0.0, 0.183], ["C", 0.1667, 0.3333, 0.183], ["C", 0.3333, 0.6667, 0.183], ["C", 0.3333, 0.1667, 0.183], ["C", 0.5, 0.5, 0.183], ["C", 0.6667, 0.8333, 0.183], ["C", 0.5, 1.0, 0.183], ["C", 0.6667, 0.3333, 0.183], ["C", 0.8333, 0.6667, 0.183], ["C", 0.8333, 0.1667, 0.183], ["Si", 1.0, 0.5, 0.2254], ["Si", 0.1667, 0.8333, 0.2254], ["Si", 0.0, 0.0, 0.2254], ["Si", 0.1667, 0.3333, 0.2254], ["Si", 0.3333, 0.6667, 0.2254], ["Si", 0.3333, 0.1667, 0.2254], ["Si", 0.5, 0.5, 0.2254], ["Si", 0.6667, 0.8333, 0.2254], ["Si", 0.5, 1.0, 0.2254], ["Si", 0.6667, 0.3333, 0.2254], ["Si", 0.8333, 0.6667, 0.2254], ["Si", 0.8333, 0.1667, 0.2254], ["C", 0.1667, 0.6667, 0.2395], ["C", 0.3333, 0.0, 0.2395], ["C", 0.1667, 0.1667, 0.2395], ["C", 0.3333, 0.5, 0.2395], ["C", 0.5, 0.8333, 0.2395], ["C", 0.5, 0.3333, 0.2395], ["C", 0.6667, 0.6667, 0.2395], ["C", 0.8333, 0.0, 0.2395], ["C", 0.6667, 0.1667, 0.2395], ["C", 0.8333, 0.5, 0.2395], ["C", 0.0, 0.8333, 0.2395], ["C", 0.0, 0.3333, 0.2395], ["H", 0.1667, 0.6667, 0.2634], ["H", 0.3333, 0.0, 0.2634], ["H", 0.1667, 0.1667, 0.2634], ["H", 0.3333, 0.5, 0.2634], ["H", 0.5, 0.8333, 0.2634], ["H", 0.5, 0.3333, 0.2634], ["H", 0.6667, 0.6667, 0.2634], ["H", 0.8333, 0.0, 0.2634], ["H", 0.6667, 0.1667, 0.2634], ["H", 0.8333, 0.5, 0.2634], ["H", 0.0, 0.8333, 0.2634], ["H", 0.0, 0.3333, 0.2634], ["O", 0.3133, 0.641, 0.6468], ["Dy", 0.9796, 0.3542, 0.8853], ["O", 0.8237, 0.1722, 0.6495], ["Dy", 0.1201, 0.134, 0.6837], ["O", 0.781, 0.6812, 0.7217], ["Al", 0.4114, 0.257, 0.7346], ["O", 0.1058, 0.3702, 0.845], ["O", 0.4028, 0.1068, 0.7535], ["O", 0.6796, 0.3294, 0.9639], ["O", 0.6896, 0.7259, 0.8403], ["O", 0.6082, 0.7369, 0.7765], ["O", 0.5934, 0.8071, 0.7144], ["Dy", 0.5514, 0.5314, 0.868], ["O", 0.1522, 0.555, 0.9094], ["O", 0.1787, 0.8268, 0.6487], ["O", 0.8686, 0.7183, 0.7875], ["Dy", 0.204, 0.2348, 0.8574], ["Dy", 0.4382, 0.7986, 0.6823], ["O", 0.8489, 0.9185, 0.9123], ["O", 0.8258, 0.4702, 0.7464], ["O", 0.1774, 0.8765, 0.9629], ["Dy", 0.0016, 0.8291, 0.7457], ["O", 0.9932, 0.6947, 0.8974], ["O", 0.1811, 0.5153, 0.7839], ["O", 0.1703, 0.93, 0.8059], ["Dy", 0.214, 0.3288, 0.7674], ["O", 0.5442, 0.8369, 0.8814], ["O", 0.7477, 0.5053, 0.8621], ["Al", 0.1769, 0.7225, 0.8946], ["O", 0.5177, 0.1569, 0.9156], ["O", 0.2179, 0.2087, 0.8076], ["O", 0.9958, 0.0019, 0.8423], ["O", 0.6468, 0.3171, 0.651], ["Dy", 0.6744, 0.5773, 0.7629], ["Dy", 0.0835, 0.541, 0.7371], ["Al", 0.4885, 0.3292, 0.6656], ["O", 0.4958, 0.0115, 0.9631], ["O", 0.3478, 0.1698, 0.9635], ["O", 0.8625, 0.68, 0.6544], ["Dy", 0.2642, 0.2753, 0.9316], ["O", 0.7268, 0.082, 0.9161], ["Al", 0.68, 0.1704, 0.6682], ["Dy", 0.5957, 0.2294, 0.8705], ["O", 0.651, 0.8052, 0.9615], ["O", 0.9023, 0.274, 0.7976], ["O", 0.0112, 0.6345, 0.7017], ["O", 0.5098, 0.4881, 0.6502], ["Dy", 0.2434, 0.7471, 0.8028], ["O", 0.6335, 0.2095, 0.7998], ["Al", 0.885, 0.0811, 0.9338], ["Dy", 0.5171, 0.8687, 0.9287], ["Dy", 0.7451, 0.2441, 0.7553], ["O", 0.0052, 0.2942, 0.7432], ["O", 0.8352, 0.1754, 0.9631], ["Dy", 0.407, 0.1477, 0.8064], ["O", 0.9166, 0.043, 0.7083], ["O", 0.2387, 0.7592, 0.8581], ["O", 0.4349, 0.7512, 0.8245], ["Al", 0.7476, 0.1559, 0.8183], ["O", 0.7394, 0.0348, 0.7555], ["O", 0.4486, 0.2997, 0.8471], ["O", 0.1623, 0.3363, 0.6513], ["O", 0.3142, 0.8642, 0.9157], ["Al", 0.0448, 0.4293, 0.8133], ["O", 0.6831, 0.5925, 0.9117], ["O", 0.9752, 0.986, 0.6491], ["O", 0.2297, 0.5556, 0.7021], ["O", 0.3708, 0.9201, 0.7055], ["O", 0.0123, 0.4939, 0.6503], ["Al", 0.6914, 0.2199, 0.9356], ["O", 0.0182, 0.5774, 0.8207], ["Al", 0.3482, 0.9241, 0.7426], ["O", 0.7247, 0.2457, 0.7035], ["O", 0.5259, 0.0154, 0.6511], ["Al", 0.6638, 0.6468, 0.9478], ["Al", 0.4299, 0.8557, 0.8553], ["O", 0.2148, 0.0624, 0.9135], ["Dy", 0.9138, 0.7036, 0.8327], ["O", 0.0137, 0.5164, 0.9641], ["Al", 0.3478, 0.0319, 0.9359], ["Al", 0.5909, 0.8582, 0.7516], ["Dy", 0.7888, 0.8373, 0.6865], ["Al", 0.0713, 0.0252, 0.8057], ["O", 0.171, 0.7761, 0.7548], ["O", 0.7859, 0.2003, 0.857], ["O", 0.4663, 0.031, 0.8444], ["Dy", 0.0148, 0.8745, 0.9294], ["O", 0.5037, 0.5036, 0.9632], ["O", 0.1742, 0.3755, 0.963], ["O", 0.2409, 0.2307, 0.7254], ["O", 0.0318, 0.2094, 0.9082], ["O", 0.4554, 0.3785, 0.7656], ["Dy", 0.785, 0.9693, 0.8686], ["Al", 0.6101, 0.7929, 0.8137], ["Al", 0.8131, 0.5423, 0.8997], ["O", 0.3309, 0.1799, 0.6512], ["O", 0.4417, 0.8674, 0.7662], ["Al", 0.9184, 0.1016, 0.7443], ["O", 0.3332, 0.6741, 0.9626], ["O", 0.7974, 0.3732, 0.9085], ["Dy", 0.7834, 0.482, 0.6979], ["O", 0.0572, 0.906, 0.6985], ["O", 0.5254, 0.3472, 0.7037], ["O", 0.3434, 0.3981, 0.8914], ["O", 0.0099, 0.0371, 0.7688], ["Al", 0.1658, 0.4957, 0.6663], ["O", 0.9963, 0.035, 0.9618], ["Al", 0.0469, 0.7692, 0.6754], ["O", 0.6419, 0.8245, 0.6507], ["O", 0.7128, 0.978, 0.8211], ["O", 0.8337, 0.688, 0.9633], ["Al", 0.1675, 0.5325, 0.9476]]}, "structure_after_r2scan": {"lattice_angstrom": [[9.228, 5.328, 0.0], [-9.228, 5.328, 0.0], [0.0, 0.0, 44.689]], "sites_fractional": [["Si", 0.0003, 0.4951, 0.6137], ["Si", 0.168, 0.8293, 0.6128], ["Si", 0.9917, 0.9923, 0.6132], ["Si", 0.1641, 0.3278, 0.6135], ["Si", 0.3285, 0.6594, 0.6109], ["Si", 0.3283, 0.1621, 0.6138], ["Si", 0.5015, 0.4976, 0.6142], ["Si", 0.6617, 0.8298, 0.6146], ["Si", 0.5018, 0.9987, 0.614], ["Si", 0.6635, 0.3286, 0.6125], ["Si", 0.8385, 0.6665, 0.6163], ["Si", 0.8329, 0.1645, 0.6131], ["C", 0.1636, 0.6621, 0.5981], ["C", 0.3345, 0.9989, 0.6002], ["C", 0.1624, 0.1611, 0.6], ["C", 0.3335, 0.4941, 0.5991], ["C", 0.4964, 0.83, 0.5996], ["C", 0.4975, 0.3292, 0.5995], ["C", 0.6693, 0.6652, 0.6012], ["C", 0.8281, 0.996, 0.5992], ["C", 0.6658, 0.1649, 0.5989], ["C", 0.8321, 0.4971, 0.6013], ["C", 0.9999, 0.8296, 0.5995], ["C", 0.9999, 0.33, 0.599], ["Si", 0.1657, 0.6656, 0.5565], ["Si", 0.3338, 0.0001, 0.5573], ["Si", 0.1658, 0.1657, 0.5572], ["Si", 0.3334, 0.4985, 0.5569], ["Si", 0.4996, 0.8332, 0.5571], ["Si", 0.4993, 0.3324, 0.557], ["Si", 0.6678, 0.6667, 0.5579], ["Si", 0.8321, 0.9991, 0.5572], ["Si", 0.6663, 0.1662, 0.5568], ["Si", 0.8333, 0.4999, 0.5576], ["Si", 0.9993, 0.8321, 0.5573], ["Si", 0.0002, 0.3328, 0.557], ["C", 0.1667, 0.5, 0.5429], ["C", 0.3333, 0.8333, 0.5429], ["C", 0.1667, 1.0, 0.5429], ["C", 0.3333, 0.3333, 0.5429], ["C", 0.5, 0.6667, 0.5429], ["C", 0.5, 0.1667, 0.5429], ["C", 0.6667, 0.5, 0.5429], ["C", 0.8333, 0.8333, 0.5429], ["C", 0.6667, 1.0, 0.5429], ["C", 0.8333, 0.3333, 0.5429], ["C", 0.0, 0.6667, 0.5429], ["C", 0.0, 0.1667, 0.5429], ["Si", 0.1667, 0.5, 0.5005], ["Si", 0.3333, 0.8333, 0.5005], ["Si", 0.1667, 1.0, 0.5005], ["Si", 0.3333, 0.3333, 0.5005], ["Si", 0.5, 0.6667, 0.5005], ["Si", 0.5, 0.1667, 0.5005], ["Si", 0.6667, 0.5, 0.5005], ["Si", 0.8333, 0.8333, 0.5005], ["Si", 0.6667, 1.0, 0.5005], ["Si", 0.8333, 0.3333, 0.5005], ["Si", 0.0, 0.6667, 0.5005], ["Si", 0.0, 0.1667, 0.5005], ["C", 0.1667, 0.6667, 0.4864], ["C", 0.3333, 0.0, 0.4864], ["C", 0.1667, 0.1667, 0.4864], ["C", 0.3333, 0.5, 0.4864], ["C", 0.5, 0.8333, 0.4864], ["C", 0.5, 0.3333, 0.4864], ["C", 0.6667, 0.6667, 0.4864], ["C", 0.8333, 0.0, 0.4864], ["C", 0.6667, 0.1667, 0.4864], ["C", 0.8333, 0.5, 0.4864], ["C", 0.0, 0.8333, 0.4864], ["C", 0.0, 0.3333, 0.4864], ["Si", 0.1667, 0.6667, 0.4442], ["Si", 0.3333, 0.0, 0.4442], ["Si", 0.1667, 0.1667, 0.4442], ["Si", 0.3333, 0.5, 0.4442], ["Si", 0.5, 0.8333, 0.4442], ["Si", 0.5, 0.3333, 0.4442], ["Si", 0.6667, 0.6667, 0.4442], ["Si", 0.8333, 0.0, 0.4442], ["Si", 0.6667, 0.1667, 0.4442], ["Si", 0.8333, 0.5, 0.4442], ["Si", 0.0, 0.8333, 0.4442], ["Si", 0.0, 0.3333, 0.4442], ["C", 1.0, 0.5, 0.4302], ["C", 0.1667, 0.8333, 0.4302], ["C", 0.0, 0.0, 0.4302], ["C", 0.1667, 0.3333, 0.4302], ["C", 0.3333, 0.6667, 0.4302], ["C", 0.3333, 0.1667, 0.4302], ["C", 0.5, 0.5, 0.4302], ["C", 0.6667, 0.8333, 0.4302], ["C", 0.5, 1.0, 0.4302], ["C", 0.6667, 0.3333, 0.4302], ["C", 0.8333, 0.6667, 0.4302], ["C", 0.8333, 0.1667, 0.4302], ["Si", 1.0, 0.5, 0.3879], ["Si", 0.1667, 0.8333, 0.3879], ["Si", 0.0, 0.0, 0.3879], ["Si", 0.1667, 0.3333, 0.3879], ["Si", 0.3333, 0.6667, 0.3879], ["Si", 0.3333, 0.1667, 0.3879], ["Si", 0.5, 0.5, 0.3879], ["Si", 0.6667, 0.8333, 0.3879], ["Si", 0.5, 1.0, 0.3879], ["Si", 0.6667, 0.3333, 0.3879], ["Si", 0.8333, 0.6667, 0.3879], ["Si", 0.8333, 0.1667, 0.3879], ["C", 0.1667, 0.6667, 0.3737], ["C", 0.3333, 0.0, 0.3737], ["C", 0.1667, 0.1667, 0.3737], ["C", 0.3333, 0.5, 0.3737], ["C", 0.5, 0.8333, 0.3737], ["C", 0.5, 0.3333, 0.3737], ["C", 0.6667, 0.6667, 0.3737], ["C", 0.8333, 0.0, 0.3737], ["C", 0.6667, 0.1667, 0.3737], ["C", 0.8333, 0.5, 0.3737], ["C", 0.0, 0.8333, 0.3737], ["C", 0.0, 0.3333, 0.3737], ["H", 0.1667, 0.6667, 0.3498], ["H", 0.3333, 0.0, 0.3498], ["H", 0.1667, 0.1667, 0.3498], ["H", 0.3333, 0.5, 0.3498], ["H", 0.5, 0.8333, 0.3498], ["H", 0.5, 0.3333, 0.3498], ["H", 0.6667, 0.6667, 0.3498], ["H", 0.8333, 0.0, 0.3498], ["H", 0.6667, 0.1667, 0.3498], ["H", 0.8333, 0.5, 0.3498], ["H", 0.0, 0.8333, 0.3498], ["H", 0.0, 0.3333, 0.3498], ["Si", 1.0, 0.5052, 0.0001], ["Si", 0.17, 0.8427, 0.9991], ["Si", 0.9998, 0.0076, 0.9986], ["Si", 0.1668, 0.3418, 0.0002], ["Si", 0.3347, 0.671, 0.0], ["Si", 0.3381, 0.1684, 0.9995], ["Si", 0.4998, 0.4998, 0.9999], ["Si", 0.6645, 0.8296, 0.9994], ["Si", 0.5006, 0.0039, 0.0001], ["Si", 0.6688, 0.3333, 0.999], ["Si", 0.8361, 0.6712, 0.0004], ["Si", 0.8326, 0.1692, 0.9998], ["C", 0.1685, 0.6729, 0.0136], ["C", 0.3356, 0.0034, 0.0146], ["C", 0.1691, 0.1724, 0.0122], ["C", 0.335, 0.5041, 0.014], ["C", 0.5016, 0.8361, 0.0132], ["C", 0.5019, 0.3351, 0.0135], ["C", 0.667, 0.667, 0.0142], ["C", 0.8313, 0.0002, 0.0129], ["C", 0.6674, 0.1677, 0.0143], ["C", 0.8335, 0.5033, 0.0136], ["C", 0.0016, 0.8399, 0.0131], ["C", 0.9989, 0.336, 0.0141], ["Si", 0.1671, 0.6682, 0.056], ["Si", 0.3339, 0.0005, 0.0564], ["Si", 0.1671, 0.1677, 0.0557], ["Si", 0.3336, 0.5006, 0.0563], ["Si", 0.5003, 0.8338, 0.056], ["Si", 0.5005, 0.3334, 0.0559], ["Si", 0.6666, 0.6665, 0.0563], ["Si", 0.8326, 0.9995, 0.0559], ["Si", 0.6667, 0.1667, 0.0563], ["Si", 0.8331, 0.5004, 0.056], ["Si", 0.0004, 0.8347, 0.0559], ["Si", 0.9995, 0.3336, 0.0563], ["C", 0.1667, 0.5, 0.0703], ["C", 0.3333, 0.8333, 0.0703], ["C", 0.1667, 1.0, 0.0703], ["C", 0.3333, 0.3333, 0.0703], ["C", 0.5, 0.6667, 0.0703], ["C", 0.5, 0.1667, 0.0703], ["C", 0.6667, 0.5, 0.0703], ["C", 0.8333, 0.8333, 0.0703], ["C", 0.6667, 1.0, 0.0703], ["C", 0.8333, 0.3333, 0.0703], ["C", 0.0, 0.6667, 0.0703], ["C", 0.0, 0.1667, 0.0703], ["Si", 0.1667, 0.5, 0.1127], ["Si", 0.3333, 0.8333, 0.1127], ["Si", 0.1667, 1.0, 0.1127], ["Si", 0.3333, 0.3333, 0.1127], ["Si", 0.5, 0.6667, 0.1127], ["Si", 0.5, 0.1667, 0.1127], ["Si", 0.6667, 0.5, 0.1127], ["Si", 0.8333, 0.8333, 0.1127], ["Si", 0.6667, 1.0, 0.1127], ["Si", 0.8333, 0.3333, 0.1127], ["Si", 0.0, 0.6667, 0.1127], ["Si", 0.0, 0.1667, 0.1127], ["C", 0.1667, 0.6667, 0.1268], ["C", 0.3333, 0.0, 0.1268], ["C", 0.1667, 0.1667, 0.1268], ["C", 0.3333, 0.5, 0.1268], ["C", 0.5, 0.8333, 0.1268], ["C", 0.5, 0.3333, 0.1268], ["C", 0.6667, 0.6667, 0.1268], ["C", 0.8333, 0.0, 0.1268], ["C", 0.6667, 0.1667, 0.1268], ["C", 0.8333, 0.5, 0.1268], ["C", 0.0, 0.8333, 0.1268], ["C", 0.0, 0.3333, 0.1268], ["Si", 0.1667, 0.6667, 0.169], ["Si", 0.3333, 0.0, 0.169], ["Si", 0.1667, 0.1667, 0.169], ["Si", 0.3333, 0.5, 0.169], ["Si", 0.5, 0.8333, 0.169], ["Si", 0.5, 0.3333, 0.169], ["Si", 0.6667, 0.6667, 0.169], ["Si", 0.8333, 0.0, 0.169], ["Si", 0.6667, 0.1667, 0.169], ["Si", 0.8333, 0.5, 0.169], ["Si", 0.0, 0.8333, 0.169], ["Si", 0.0, 0.3333, 0.169], ["C", 1.0, 0.5, 0.183], ["C", 0.1667, 0.8333, 0.183], ["C", 0.0, 0.0, 0.183], ["C", 0.1667, 0.3333, 0.183], ["C", 0.3333, 0.6667, 0.183], ["C", 0.3333, 0.1667, 0.183], ["C", 0.5, 0.5, 0.183], ["C", 0.6667, 0.8333, 0.183], ["C", 0.5, 1.0, 0.183], ["C", 0.6667, 0.3333, 0.183], ["C", 0.8333, 0.6667, 0.183], ["C", 0.8333, 0.1667, 0.183], ["Si", 1.0, 0.5, 0.2254], ["Si", 0.1667, 0.8333, 0.2254], ["Si", 0.0, 0.0, 0.2254], ["Si", 0.1667, 0.3333, 0.2254], ["Si", 0.3333, 0.6667, 0.2254], ["Si", 0.3333, 0.1667, 0.2254], ["Si", 0.5, 0.5, 0.2254], ["Si", 0.6667, 0.8333, 0.2254], ["Si", 0.5, 1.0, 0.2254], ["Si", 0.6667, 0.3333, 0.2254], ["Si", 0.8333, 0.6667, 0.2254], ["Si", 0.8333, 0.1667, 0.2254], ["C", 0.1667, 0.6667, 0.2395], ["C", 0.3333, 0.0, 0.2395], ["C", 0.1667, 0.1667, 0.2395], ["C", 0.3333, 0.5, 0.2395], ["C", 0.5, 0.8333, 0.2395], ["C", 0.5, 0.3333, 0.2395], ["C", 0.6667, 0.6667, 0.2395], ["C", 0.8333, 0.0, 0.2395], ["C", 0.6667, 0.1667, 0.2395], ["C", 0.8333, 0.5, 0.2395], ["C", 0.0, 0.8333, 0.2395], ["C", 0.0, 0.3333, 0.2395], ["H", 0.1667, 0.6667, 0.2634], ["H", 0.3333, 0.0, 0.2634], ["H", 0.1667, 0.1667, 0.2634], ["H", 0.3333, 0.5, 0.2634], ["H", 0.5, 0.8333, 0.2634], ["H", 0.5, 0.3333, 0.2634], ["H", 0.6667, 0.6667, 0.2634], ["H", 0.8333, 0.0, 0.2634], ["H", 0.6667, 0.1667, 0.2634], ["H", 0.8333, 0.5, 0.2634], ["H", 0.0, 0.8333, 0.2634], ["H", 0.0, 0.3333, 0.2634], ["O", 0.3112, 0.6369, 0.6471], ["Dy", 0.9789, 0.336, 0.885], ["O", 0.8243, 0.172, 0.6492], ["Dy", 0.1152, 0.1243, 0.6839], ["O", 0.7718, 0.6583, 0.7215], ["Al", 0.4045, 0.2357, 0.7352], ["O", 0.1001, 0.3382, 0.8453], ["O", 0.3881, 0.0815, 0.7541], ["O", 0.676, 0.3199, 0.9634], ["O", 0.6745, 0.6821, 0.8382], ["O", 0.6023, 0.7143, 0.7762], ["O", 0.5914, 0.7939, 0.7142], ["Dy", 0.5417, 0.4996, 0.8683], ["O", 0.1508, 0.5383, 0.9093], ["O", 0.1759, 0.824, 0.6488], ["O", 0.8648, 0.6924, 0.7873], ["Dy", 0.1965, 0.1985, 0.8584], ["Dy", 0.4419, 0.7944, 0.6818], ["O", 0.8372, 0.8923, 0.9138], ["O", 0.8314, 0.4544, 0.7461], ["O", 0.1767, 0.8718, 0.963], ["Dy", 0.9956, 0.7948, 0.7444], ["O", 0.9865, 0.6733, 0.8973], ["O", 0.1734, 0.4895, 0.7849], ["O", 0.1717, 0.904, 0.8065], ["Dy", 0.2073, 0.3022, 0.7694], ["O", 0.5404, 0.817, 0.8821], ["O", 0.7374, 0.4741, 0.8632], ["Al", 0.1716, 0.7045, 0.8944], ["O", 0.5125, 0.1386, 0.9158], ["O", 0.2081, 0.176, 0.8087], ["O", 0.9833, 0.9568, 0.842], ["O", 0.6451, 0.3119, 0.6514], ["Dy", 0.6669, 0.5558, 0.7629], ["Dy", 0.0806, 0.5199, 0.7376], ["Al", 0.4862, 0.3237, 0.6663], ["O", 0.4954, 0.0048, 0.963], ["O", 0.3436, 0.1615, 0.9629], ["O", 0.8613, 0.673, 0.6543], ["Dy", 0.2451, 0.2528, 0.9318], ["O", 0.7174, 0.0587, 0.9164], ["Al", 0.6787, 0.1639, 0.668], ["Dy", 0.5935, 0.2069, 0.8709], ["O", 0.6518, 0.803, 0.9617], ["O", 0.8961, 0.2477, 0.7986], ["O", 0.0095, 0.6287, 0.7031], ["O", 0.5091, 0.483, 0.6507], ["Dy", 0.2342, 0.7194, 0.8039], ["O", 0.6291, 0.1831, 0.7989], ["Al", 0.8732, 0.0578, 0.9347], ["Dy", 0.5075, 0.8536, 0.9293], ["Dy", 0.7511, 0.226, 0.7557], ["O", 0.9998, 0.2699, 0.7445], ["O", 0.8281, 0.1643, 0.9627], ["Dy", 0.4018, 0.12, 0.8064], ["O", 0.9096, 0.0326, 0.7073], ["O", 0.2371, 0.7395, 0.8584], ["O", 0.4291, 0.7254, 0.8247], ["Al", 0.739, 0.1268, 0.8183], ["O", 0.7391, 0.0123, 0.7565], ["O", 0.4399, 0.2698, 0.8479], ["O", 0.1594, 0.3304, 0.6511], ["O", 0.3042, 0.8481, 0.9159], ["Al", 0.038, 0.4021, 0.8144], ["O", 0.6796, 0.5744, 0.9116], ["O", 0.9737, 0.9805, 0.649], ["O", 0.2228, 0.5382, 0.7022], ["O", 0.358, 0.8981, 0.7062], ["O", 0.012, 0.4927, 0.6504], ["Al", 0.6859, 0.2016, 0.9368], ["O", 0.0109, 0.549, 0.8232], ["Al", 0.342, 0.9015, 0.7437], ["O", 0.7212, 0.2314, 0.7039], ["O", 0.5241, 0.0099, 0.6512], ["Al", 0.6664, 0.6447, 0.9467], ["Al", 0.4276, 0.8328, 0.8551], ["O", 0.2066, 0.046, 0.9124], ["Dy", 0.9, 0.6779, 0.8334], ["O", 0.0133, 0.5135, 0.964], ["Al", 0.3413, 0.019, 0.936], ["Al", 0.5874, 0.8388, 0.7519], ["Dy", 0.7873, 0.8242, 0.6863], ["Al", 0.0647, 0.9913, 0.8054], ["O", 0.1676, 0.7488, 0.7558], ["O", 0.7824, 0.1748, 0.8573], ["O", 0.4676, 0.009, 0.8443], ["Dy", 0.0103, 0.8551, 0.9292], ["O", 0.507, 0.505, 0.9631], ["O", 0.1697, 0.3673, 0.9629], ["O", 0.2356, 0.2143, 0.7262], ["O", 0.0176, 0.1827, 0.9081], ["O", 0.4498, 0.3534, 0.767], ["Dy", 0.7779, 0.9551, 0.8705], ["Al", 0.6034, 0.7647, 0.8139], ["Al", 0.8065, 0.5186, 0.9005], ["O", 0.3293, 0.1762, 0.6513], ["O", 0.4397, 0.8493, 0.7668], ["Al", 0.9164, 0.0768, 0.7445], ["O", 0.33, 0.6671, 0.9626], ["O", 0.7948, 0.3504, 0.9088], ["Dy", 0.7821, 0.4679, 0.6983], ["O", 0.0447, 0.8916, 0.6985], ["O", 0.5209, 0.3324, 0.7046], ["O", 0.3313, 0.3698, 0.8914], ["O", 0.0066, 0.007, 0.768], ["Al", 0.164, 0.4894, 0.6661], ["O", 0.9948, 0.0254, 0.9614], ["Al", 0.0436, 0.7584, 0.6754], ["O", 0.644, 0.8223, 0.6508], ["O", 0.7065, 0.9492, 0.8226], ["O", 0.8332, 0.6834, 0.9633], ["Al", 0.1649, 0.5239, 0.9478]]}, "definitions": "The barrier for holes is the channel's valence edge less the insulator's, and that for electrons is the insulator's conduction edge less the channel's. By our own rule, the glass's valence edge passes over one filled level for every 20 anions, which in oxides usually puts it 0.2 to 0.7 eV under the highest, and with nitrogen can put it further. Its conduction edge passes over up to as many empty levels that are spread over fewer than ten atoms.", "run_times": ["r²SCAN and HSE06 on the channel's crystal in our DFT code (8 atoms): 8 s on 16 vCPUs (Intel Xeon).", "melt, quench and vibrations of the glass with PET-MAD, 6 runs (110 atoms): 908 to 1,233 s each on 4 vCPUs (Intel Xeon).", "r²SCAN relaxation of the glass in our DFT code, 6 runs (110 atoms): 151 to 735 s each on 16 vCPUs (AMD EPYC, Intel Xeon).", "levels of the glass in our DFT code, once with HSE06 and twice with dielectric-dependent PBE0, 6 runs (110 atoms): 207 to 403 s each on 16 vCPUs (AMD EPYC, Intel Xeon).", "melt and quench of the insulator on the channel with PET-MAD, 10 runs (280 atoms): 691 to 2,024 s each on 16 vCPUs (AMD EPYC, Intel Xeon).", "r²SCAN relaxation of the stack in our DFT code, 10 runs (376 atoms): 154 to 596 s each on 16 vCPUs (AMD EPYC, Intel Xeon)."]}